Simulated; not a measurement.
{"formula": "PdPtCuIn", "space_group": "F-43m", "property": "relaxed structure and formation energy", "method": {"name": "r²SCAN", "program": "our DFT code", "known_error": "On alloys and other crystals with few anions or none in our tests, it missed measured formation enthalpies by 0.05 eV per atom and volumes by 1.5% on average. Its competing phases and elements may have used any of our builds. Put on one zero, their energies agreed within 0.13 meV per atom in nine of ten, but about one magnetic run in fifty ended in another state."}, "notes": ["A learned potential took the relaxation's first steps, and DFT finished it. No distortion of lower symmetry was looked for, except any that an order of spins or orbitals brings, so the crystal may be unstable against one.", "The values with spin–orbit coupling rest on a further run, with no atom moved. All the others leave it out. In our tests on six compounds, our DFT code and VASP differed by 0.01 eV per atom on average in the coupling's effect on the formation energy.", "The hull is built from a list of measured and predicted phases of these elements, in the same method. Most of those were relaxed by a learned potential and then loosely by DFT, which in a few left the potential's cell as it was.", "In our tests the cohesive energies of 22 transition metals missed by 0.4 eV per atom on average, and a compound carries its elements' errors in proportion.", "The states at the Fermi level are averaged over about 0.1 eV.", "The formation energy is relative to fcc Pd (ferromagnetic in r²SCAN, unlike the real metal; the moments lower that metal by about 10 meV per Pd atom), fcc Pt, fcc Cu and tetragonal In."], "values": {"formation_energy_eV_per_atom": -0.415, "energy_above_hull_meV_per_atom": 36, "cohesive_energy_eV_per_atom": 4.43, "band_gap_eV": 0.0, "states_at_fermi_level_per_eV_per_atom": 0.38, "unenhanced_sommerfeld_coefficient_mJ_per_K2_per_mol_of_atoms": 0.91, "density_g_per_cm3": 12.95, "volume_Å3_per_atom": 15.39, "magnetic_order": "none", "formation_energy_with_spin_orbit_eV_per_atom": -0.396, "band_gap_with_spin_orbit_eV": 0.0, "states_at_fermi_level_with_spin_orbit_per_eV_per_atom": 0.39, "dimensions_of_bonding": 3, "is_polar": false, "nearest_neighbours_Å": {"Pd–Cu": 2.71, "Pt–In": 2.71}, "neighbours": {"Pd": "4 Cu at 2.71 Å, 4 In at 2.71 Å and 6 Pt at 3.13 Å", "Pt": "4 In at 2.71 Å, 4 Cu at 2.71 Å and 6 Pd at 3.13 Å", "Cu": "4 Pd at 2.71 Å, 4 Pt at 2.71 Å and 6 In at 3.13 Å", "In": "4 Pt at 2.71 Å, 4 Pd at 2.71 Å and 6 Cu at 3.13 Å"}, "lowest_mixture_of_other_formulas": [{"formula": "Pd2CuIn", "space_group": "I4/mmm", "share_of_atoms": 0.5, "formation_energy_eV_per_atom": -0.442, "structure_is_from": "OQMD"}, {"formula": "Pt2CuIn", "space_group": "I4/mmm", "share_of_atoms": 0.5, "formation_energy_eV_per_atom": -0.44, "structure_is_from": "OQMD"}], "energy_above_that_mixture_meV_per_atom": 26}, "structure": {"cell": {"a": 6.268}, "sites": [["Pd", "4a", 0, 0, 0], ["Pt", "4b", 0.5, 0.5, 0.5], ["Cu", "4c", 0.25, 0.25, 0.25], ["In", "4d", 0.75, 0.75, 0.75]], "relaxed_in": "r²SCAN", "before_relaxation": {"source": "a calculated one from the Alexandria database", "space_group": "F-43m", "cell": {"a": 6.343}, "sites": [["Pd", "4a", 0, 0, 0], ["Pt", "4b", 0.5, 0.5, 0.5], ["Cu", "4c", 0.25, 0.25, 0.25], ["In", "4d", 0.75, 0.75, 0.75]]}}, "notes_on_the_results": {"notes": ["The crystal lies 36 meV per atom above another structure of this formula, one from OQMD in space group I-4m2. That structure has a formation energy of −0.451 eV per atom and 15.3 Å³ per atom, and is listed with 4 atoms in its primitive cell. On its own mesh of k-points, that structure's gap is zero in r²SCAN.", "No lower state came from starting with parallel or opposed spins."]}, "run_times": {"relaxation_and_ground_state": ["The learned potential PET-MAD, first guess at the structure, which DFT may not use (4 atoms): 9 s on 4 vCPUs (Intel Xeon).", "Our DFT code, r²SCAN single point, 7 runs: from 5 s (4 atoms, 5×5×5 k-mesh, spin-polarised) to 17 s (8 atoms, 256 k-points, spin-polarised, light settings) on 4 vCPUs (Intel Xeon), summing to 58 s.", "Our DFT code, r²SCAN relaxation, 2 runs (4 atoms): 9 s (9×9×9 k-mesh, 5 steps) and 13 s (15×15×15 k-mesh, 4 steps) on 4 vCPUs (Intel Xeon).", "Our DFT code, r²SCAN single point with band energies (4 atoms, 9×9×9 k-mesh, bands at 132 k-points): 9 s on 4 vCPUs (Intel Xeon).", "Our DFT code, r²SCAN single point with density of states (4 atoms, 13×13×13 k-mesh): 11 s on 4 vCPUs (Intel Xeon).", "Our DFT code, r²SCAN+SOC single point with density of states (4 atoms, 13×13×13 k-mesh): 15 s on 16 vCPUs (Intel Xeon).", "Together these used 11 vCPU-minutes."]}}